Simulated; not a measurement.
{"material": "A free film of polar orthorhombic (Pca2₁) ZrO2 with (001) faces, 8 layers of cations thick, at its crystal's own lattice, with 2 × (H2O taken up) on each face of the cell, with 1 × (H⁺ taken off on the polarisation's positive face and H⁺ added on its negative one) in the cell", "series": ["A free film of polar orthorhombic (Pca2₁) ZrO2 with (001) faces, at its crystal's own lattice, with 2 × (H2O taken up) on each face of the cell, with 1 × (H⁺ taken off on the polarisation's positive face and H⁺ added on its negative one) in the cell. What changes is the thickness.", "A free film of a compound in the phase polar orthorhombic (Pca2₁) with (001) faces, 8 layers of cations thick, at its crystal's own lattice, with 2 × (H2O taken up) on each face of the cell, with 1 × (H⁺ taken off on the polarisation's positive face and H⁺ added on its negative one) in the cell. What changes is the compound.", "A free film of polar orthorhombic (Pca2₁) ZrO2 with (001) faces, 8 layers of cations thick, at its crystal's own lattice, with 2 × (H2O taken up) on each face of the cell. What changes is what cancels the polarisation's bound charge."], "method": "Plane-wave PAW DFT in VASP 6.6.1, with static nuclei and a 600 eV cutoff, on a neutral periodic film of Zr16O36H8 with 14 Å of vacuum and a dipole correction. It was cut from the crystal's r²SCAN+rVV10 structure (indexed on a cell of 5.273, 5.062 and 5.085 Å at 90.0°, 90.0° and 90.0°), with a face of 5.062 × 5.273 Å at 90.0°. Energies are on a 2×2 k-mesh that is shifted off Γ. Levels are on a 2×2 one with Γ, which can miss a band's edge, and so are HSE06's energies, as differences from r²SCAN+rVV10's. One-shot HSE06 is HSE06's energy and levels on r²SCAN+rVV10's orbitals, without self-consistency. There is no vibrational energy, substrate or electrode. The learned potential PET-MAD, with an electrostatic term of ours, relaxed 1086 arrangements of a face on 1 cut of the crystal, with the inside held, and then 39 whole films. It also relaxed 2 starts made from the forms that like films take at another thickness or strain, in a smaller cell or in a like compound. With steps from PET-MAD, r²SCAN+rVV10 relaxed 3 structures, and this is the lowest that keeps the phase. The others ended +0.07 and +0.14 eV from it. No larger cell was searched, and no other phase unless this film or a like one fell into it. Every atom was free, with no symmetry. The other functionals' values are single points on that structure and on its crystal's. By our own marks, a film keeps its phase if at most a twentieth of its middle layers' bonds break, as few are new, and as vectors they lie within 0.35 Å of the crystal's on average. A bond that moves by over 1.2 Å counts as broken.", "known_errors": ["We have no measured energy for this sort of ending.", "The crystals' ionisation energies in HSE06, one-shot or self-consistent, against 9 from photoemission on oxides and GaN: 7% off on average (our mark is 10%), and 3 are too large in size; the changes between them are 71% off (mark 50%), and 24 of 27 go the right way. This missed our marks.", "A search with twice the effort, from another seed, found a lower form, by over 0.02 J/m², in 3 of 34 films with an ending or moved ions that keep their phase. The largest gain was 0.09 J/m², or 8% of their mean surface energy.", "The records give the forms so found, but a film with no such start may have missed as much.", "With hydrogen on the faces, the levels depend on which of several nearly tied arrangements is lowest. In 33 of our first 94 watered films with several forms, those within 0.1 eV of each other differed by over 0.5 eV in the vacuum's step, and by up to 1.9 eV, or 30% of an ionisation energy.", "In PBEsol, Quantum ESPRESSO's energies for each area differ from VASP's by 1.1% on average, in 82 of our bare films.", "On average over the 319 of our bare ZrO2 films that had both, one-shot HSE06 differs from self-consistent HSE06 by 0.2% in the energy for each area, +0.05 eV (+0.6%) in the ionisation energy and +0.12 eV (+2.4%) in the gap."], "doubts": ["Some of these results are doubtful; see the notes after them."], "thickness_at_the_crystal's_density_nm": 2.03, "r²SCAN+rVV10_phase": "Of the 70 bonds that its middle has as cut, it has broken 0, and it has made 0 new. As vectors they lie 0.03 Å from the crystal's. The coordination there is 6.8. So it keeps its phase.", "energies": {"about": "The film's energy over that of its crystal and the gases, for the area of its two faces, so it's their mean. The cell takes up 4 H2O, as free molecules at 0 K.", "surface_energy_J_per_m2": {"r²SCAN+rVV10": -0.193, "r²SCAN": -0.228, "PBEsol": -0.287, "LDA": -0.606, "one-shot HSE06": -0.097, "HSE06": -0.102}, "the_compound's_usual_phase": "monoclinic (P2₁/c)", "the_film's_energy_over_that_phase's_crystal_and_the_gases_meV_per_cation": {"r²SCAN+rVV10": -5.5, "r²SCAN": 2.4, "PBEsol": -7.6, "LDA": -86.1, "one-shot HSE06": 42.2, "HSE06": 41.5}, "its_own_crystal's_part_of_that_meV_per_cation": {"r²SCAN+rVV10": 34.8, "r²SCAN": 50.0, "PBEsol": 52.3, "LDA": 40.1, "one-shot HSE06": 62.4, "HSE06": 62.7}, "coverage": "7.49 × (H2O taken up) per nm²", "energy_of_the_change_from_the_bare_film_eV": {"for": "the whole cell", "r²SCAN+rVV10": -6.281, "r²SCAN": -5.361, "PBEsol": -5.348, "LDA": -7.506, "one-shot HSE06": -4.373, "HSE06": -4.386, "methods_agree_on_the_sign": "yes"}}, "r²SCAN+rVV10_stress": {"about": "The film's stress beyond its crystal's, as the mean of its two faces. It's positive where a face would shrink, and x is along the cell's first axis.", "surface_stress_N_per_m": {"xx": 0.24, "yy": -1.05, "xy": 1.02}}, "r²SCAN+rVV10_polarisation": {"the_crystal's_bound_charge_by_formal_charges": "0.91 e on each face of the cell (55 μC/cm²), positive on the bottom", "opposite_charge_of_the_moved_ions_e": 1, "cations'_mean_shift_against_the_anions_along_x_y_and_the_normal_A": {"in_the_crystal": [0.0, 0.0, -0.289], "in_the_film's_middle": [0.001, -0.001, -0.313]}, "about_that_shift": "The film's is the crystal's, plus the mean change in each middle cation's offset from the centre of the 8 anions that are its nearest in the unstrained crystal.", "that_shift_in_the_middle_along_the_crystal's_as_percent_of_it": 108}, "levels_eV": {"the_top's_vacuum_over_the_bottom's": {"r²SCAN+rVV10": -0.63, "r²SCAN": -0.63, "PBEsol": -0.56, "LDA": -0.57, "HSE06": -0.82}, "about_the_edges": "Against the vacuum beside each face. The film's own edges are its last filled and first empty levels, wherever in the film they lie. The crystal's edges are those of the bulk, placed by the mean potential at the middle layers' cations, so they leave out surface states and confinement.", "the_film's_own_edges": {"r²SCAN+rVV10": {"top": {"ionisation_energy": 5.39, "electron_affinity": 1.2}, "bottom": {"ionisation_energy": 6.04, "electron_affinity": 1.85}, "gap": 4.19}, "one-shot HSE06": {"top": {"ionisation_energy": 6.15, "electron_affinity": 0.72}, "bottom": {"ionisation_energy": 6.8, "electron_affinity": 1.38}, "gap": 5.43}, "HSE06": {"top": {"ionisation_energy": 5.97, "electron_affinity": 0.77}, "bottom": {"ionisation_energy": 6.79, "electron_affinity": 1.59}, "gap": 5.2}}, "the_crystal's_edges": {"r²SCAN+rVV10": {"top": {"ionisation_energy": 5.45, "electron_affinity": 1.07}, "bottom": {"ionisation_energy": 6.1, "electron_affinity": 1.72}, "gap": 4.38}, "one-shot HSE06": {"top": {"ionisation_energy": 6.19, "electron_affinity": 0.59}, "bottom": {"ionisation_energy": 6.85, "electron_affinity": 1.24}, "gap": 5.61}, "HSE06": {"top": {"ionisation_energy": 6.08, "electron_affinity": 0.58}, "bottom": {"ionisation_energy": 6.9, "electron_affinity": 1.4}, "gap": 5.51}}}, "r²SCAN+rVV10_structure": {"about": "Coordinations are Hoppe's effective ones, with their weighted bond lengths. An anion's charge is Bader's, with its hydrogens'. A face's anions are those down to 1.2 Å under its outer layer of cations.", "space_group_within_0.05_A": "P1", "its_cut_leaves_two_like_faces": false, "the_crystal": {"coordination": 6.8, "bond_A": 2.148, "bader_charge_e": 2.68, "anions": ["4 O on 3 cations at 2.12 Å, -1.33 e", "4 O on 4 cations at 2.19 Å, -1.35 e"]}, "layers_of_cations_from_the_top": {"coordination": [6.7, 6.7, 6.8, 6.8, 6.8, 6.8, 6.8, 6.7], "bond_A": [2.146, 2.148, 2.147, 2.148, 2.149, 2.149, 2.15, 2.147], "bader_charge_e": [2.69, 2.68, 2.68, 2.68, 2.68, 2.68, 2.68, 2.69]}, "spacings_between_them_A": [2.528, 2.546, 2.537, 2.538, 2.537, 2.527, 2.535], "their_changes_from_the_crystal's_percent": [-0.6, 0.1, -0.2, -0.2, -0.2, -0.6, -0.3], "each_face's_anions_and_any_foreign_ones_inside": {"top": ["2 O on 3 cations at 2.11 Å, -1.32 e", "1 O on 4 cations at 2.20 Å, -1.35 e", "1 OH on 1 cation at 2.16 Å, -0.70 e", "2 OH on 2 cations at 2.20 Å, -0.69 e", "1 OH2 on 1 cation at 2.28 Å, -0.02 e"], "bottom": ["1 O on 2 cations at 2.03 Å, -1.30 e", "3 OH on 2 cations at 2.18 Å, -0.69 e"]}, "cell_A": [[5.062, 0.0, 0.0], [0.0, 5.273, 0.0], [0.0, 0.0, 36.4]], "fractional_positions": {"H": "0.9334 0.1526 0.8083; 0.4680 0.3097 0.7997; 0.9843 0.7510 0.7960; 0.8233 0.5000 0.7852; 0.3034 0.9450 0.7829; 0.7964 0.9972 0.2236; 0.2873 0.3979 0.2181; 0.5252 0.7450 0.1917", "O": "0.0043 0.5646 0.7901; 0.9798 0.0414 0.7884; 0.5392 0.3412 0.7757; 0.4473 0.8379 0.7736; 0.9331 0.3579 0.7203; 0.0525 0.8529 0.7190; 0.4532 0.2351 0.7071; 0.5395 0.7328 0.7062; 0.9288 0.1343 0.6511; 0.0699 0.6334 0.6510; 0.4611 0.2701 0.6364; 0.5374 0.7702 0.6362; 0.0715 0.8699 0.5820; 0.9271 0.3700 0.5819; 0.4596 0.2342 0.5662; 0.5391 0.7343 0.5661; 0.9260 0.1314 0.5125; 0.0723 0.6317 0.5125; 0.4590 0.2674 0.4963; 0.5388 0.7674 0.4962; 0.9241 0.3723 0.4432; 0.0724 0.8712 0.4428; 0.4583 0.2352 0.4265; 0.5385 0.7358 0.4264; 0.9230 0.1297 0.3741; 0.0749 0.6286 0.3735; 0.4586 0.2668 0.3568; 0.5411 0.7651 0.3564; 0.0852 0.8805 0.3059; 0.9222 0.3748 0.3047; 0.4619 0.2358 0.2872; 0.5478 0.7397 0.2860; 0.0795 0.6296 0.2400; 0.9141 0.1215 0.2359; 0.4303 0.2715 0.2176; 0.5726 0.7764 0.2169", "Zr": "0.7289 0.0341 0.7404; 0.2656 0.5383 0.7391; 0.7358 0.4709 0.6703; 0.2627 0.9707 0.6703; 0.7320 0.0322 0.6004; 0.2670 0.5320 0.6004; 0.2663 0.9698 0.5307; 0.7321 0.4698 0.5307; 0.2663 0.5324 0.4610; 0.7316 0.0326 0.4609; 0.7316 0.4703 0.3914; 0.2673 0.9687 0.3911; 0.7355 0.0345 0.3222; 0.2671 0.5328 0.3214; 0.2743 0.9592 0.2524; 0.7318 0.4677 0.2519"}}, "notes_on_the_results": {"doubts": ["The bare film leaves this phase, so the energy of the change from it includes that, and is only rough. "]}, "run_times": ["a crystal's r²SCAN+rVV10 relaxation in VASP, with steps from PET-MAD, 2 runs (12 atoms): 274 to 1,361 s each on 16 vCPUs (AMD EPYC).", "a search of the faces with the learned potential PET-MAD, 5 runs (48 to 60 atoms): 210 to 741 s each on 16 vCPUs (AMD EPYC, Intel Xeon).", "a film's r²SCAN+rVV10 relaxation in VASP, with steps from PET-MAD, 16 runs (48 to 60 atoms): 546 to 4,267 s each on 16 vCPUs (AMD EPYC, Intel Xeon).", "relaxations with the learned potential PET-MAD, 3 runs (48 to 60 atoms): 37 to 62 s each on 8 vCPUs (AMD EPYC, Intel Xeon).", "a film's single points in VASP, in r²SCAN+rVV10, r²SCAN, PBEsol and the LDA, with Bader's charges by critic2, 2 runs (48 to 60 atoms): 1,151 to 1,200 s each on 16 vCPUs (AMD EPYC, Intel Xeon).", "a film's one-shot HSE06 single point in VASP, after one in r²SCAN+rVV10, 2 runs (48 to 60 atoms): 551 to 1,080 s each on 16 vCPUs (AMD EPYC, Intel Xeon).", "a film's HSE06 single point in VASP, after one in r²SCAN+rVV10, 2 runs (48 to 60 atoms): 4,694 to 5,083 s each on 32 vCPUs (AMD EPYC, Intel Xeon).", "a crystal's single points in VASP, in r²SCAN+rVV10, r²SCAN, PBEsol and the LDA, with Bader's charges by critic2 (12 atoms): 222 s on 8 vCPUs (AMD EPYC).", "a crystal's one-shot HSE06 single point in VASP, after one in r²SCAN+rVV10, 3 runs (12 atoms): 152 to 197 s each on 8 vCPUs (AMD EPYC).", "a crystal's HSE06 single point in VASP, after one in r²SCAN+rVV10 (12 atoms): 718 s on 16 vCPUs (AMD EPYC).", "a crystal's single points in VASP, in r²SCAN+rVV10, r²SCAN, PBEsol and the LDA, with Bader's charges by critic2, 2 runs (12 atoms): 179 to 240 s each on 16 vCPUs (AMD EPYC).", "a crystal's HSE06 single point in VASP, after one in r²SCAN+rVV10, 2 runs (12 atoms): 1,148 to 1,197 s each on 32 vCPUs (AMD EPYC).", "a molecule's r²SCAN+rVV10 relaxation in VASP, and its single points in the other functionals (3 atoms): 457 s on 16 vCPUs (AMD EPYC)."]}